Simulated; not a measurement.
{"formula": "Ca8PdAg2", "space_group": "C2/m", "property": "Bader charges", "method": {"name": "r²SCAN, with Bader's analysis of the density", "program": "our DFT code", "known_error": "In our tests on over 100 crystals, our DFT code's and VASP's mean charges of an element differed by 0.01 e in the median, and by about 0.3 e at most, in perchlorates, where our DFT code's match a calculation with all the electrons."}, "notes": ["Sites are numbered by element in the order of the structure's list, and are given only where an element's atoms differ by 0.05 e or more.", "A Bader charge is not an oxidation state: in a salt it's usually smaller, and in an alloy it also counts how the atoms share the space.", "Our own script averages the atoms' charges, and gives any maximum of the density on a bond between two like atoms of a non-metal or metalloid to those atoms.", "Electrons between the atoms, as in an electride, count as an atom's unless the density has a maximum there."], "values": {"mean_charges_e": {"Ca": 1.12, "Pd": -3.34, "Ag": -2.83}, "charges_of_unlike_sites_e": {"Ca1": 1.0, "Ca2": 1.21, "Ca3": 1.13, "Ca4": 1.16}, "mean_basin_volumes_Å3": {"Ca": 20.1, "Pd": 64.0, "Ag": 60.0}}, "structure": {"cell": {"a": 19.052, "b": 5.205, "c": 7.244, "beta": 106.3}, "sites": [["Ca", "4i", 0.0902, 0, 0.4282], ["Ca", "4i", 0.1607, 0, 0.9666], ["Ca", "4i", 0.291, 0, 0.6828], ["Ca", "4i", 0.4681, 0, 0.1982], ["Pd", "2a", 0, 0, 0], ["Ag", "4i", 0.3146, 0, 0.2822]], "relaxed_in": "r²SCAN", "starting_structure": "a calculated one from the Alexandria database"}, "ground_state": {"method": "r²SCAN", "program": "our DFT code", "energy_above_hull_meV_per_atom": 62, "magnetic_order": "none"}, "run_times": {"this_property": ["Our DFT code, r²SCAN single point with Bader charges (11 atoms, 280 k-points): 17 s on 16 vCPUs (AMD EPYC)."]}}